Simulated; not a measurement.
{"formula": "BaMg2AuGe", "space_group": "I4mm", "property": "electric field gradients and quadrupole couplings", "method": {"name": "r²SCAN", "program": "dft", "known_error": "These runs use's own PAW data, which differ from the ground state's."}, "notes": ["The gradients are for atoms at rest. Vzz is the tensor's principal value of largest size. A coupling is the size of eQVzz/h, for the isotope's tabulated quadrupole moment Q (Stone, IAEA, INDC(NDS)-0833, 2021).", "Spin–orbit coupling is left out, which can move the gradients at and beside Au. In our tests it moved some heavy elements' by next to nothing, and Bi's in Bi₂Se₃ by over half."], "caution": "Some of these results are doubtful; see the notes after them.", "values": {"sites": {"Ba": {"Vzz_1e21_V_per_m2": 9.86, "asymmetry": 0.0, "isotope": "137Ba", "quadrupole_coupling_size_MHz": 56.3, "highest_NQR_line_MHz": 28.1}, "Mg": {"Vzz_1e21_V_per_m2": -0.46, "asymmetry": 0.79, "isotope": "25Mg", "quadrupole_coupling_size_MHz": 2.23, "highest_NQR_line_MHz": 0.61}, "Au": {"Vzz_1e21_V_per_m2": -18.9, "asymmetry": 0.0, "Vzz_axis": "along c (towards a neighbouring Ge)", "isotope": "197Au", "quadrupole_coupling_size_MHz": 250, "highest_NQR_line_MHz": 125}, "Ge": {"Vzz_1e21_V_per_m2": 8.73, "asymmetry": 0.0, "isotope": "73Ge", "quadrupole_coupling_size_MHz": 41.4, "highest_NQR_line_MHz": 6.89}}}, "structure": {"cell": {"a": 4.586, "c": 11.837}, "sites": [["Ba", "2a", 0, 0, 0], ["Mg", "4b", 0, 0.5, 0.242], ["Au", "2a", 0, 0, 0.3785], ["Ge", "2a", 0, 0, 0.6088]], "relaxed_in": "r²SCAN", "starting_structure": "a calculated one from the Open Quantum Materials Database"}, "ground_state": {"method": "r²SCAN", "program": "dft", "energy_above_hull_meV_per_atom": 14, "magnetic_order": "none"}, "notes_on_the_results": {"notes": ["By Löwdin's projections in the DFT code, Au's d orbitals hold 9.76 electrons, and dxy + dx²−y² − (dxz + dyz)/2 − dz² is +0.03, with z along the axis of Vzz. These counts move charge from anions to cations, so they compare only between sites with like neighbours, and to about 0.03 electron. A positive imbalance makes Vzz more positive, but uneven p orbitals, which aren't counted, often outweigh it.", "The gradient at Au is less sure than the known error says. Those of linear gold(I) were 11 to 38% too small, and those of square-planar gold(III) up to 1.9 mm/s off, most of all where the measured one is near zero.", "At Ba, Mg and Ge, a coarser mesh of k-points may change the gradient by up to a quarter, or by 0.04 × 10²¹ V/m² where it is small."]}, "run_times": {"this_property": ["r²SCAN single point with electric field gradients (5 atoms, 3,200 k-points): 40 s on 4 vCPUs (Intel Xeon).", "r²SCAN single point with electric field gradients on a coarser k-mesh as a check (5 atoms, 1,600 k-points): 37 s on 4 vCPUs (Intel Xeon).", "r²SCAN single point (5 atoms, 864 k-points): 23 s on 4 vCPUs (AMD EPYC).", "Together these used 6.7 vCPU-minutes."]}}